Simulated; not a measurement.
{"formula": "Ti6FePd", "space_group": "C2/m", "property": "magnetic ground state among collinear orders", "method": {"name": "r²SCAN", "program": "dft", "known_error": "On metals of V to Ni other than oxides and halides in our tests, it told rightly whether a magnet has a net moment or is an antiferromagnet in 82 of 96, made strong magnets' net moments 14% too large on average, and gave moments to 13 of 22 that have no magnetic order. Its competing phases and elements may have used any of our builds. Put on one zero, their energies agreed within 0.13 meV per atom in nine of ten, but about one magnetic run in fifty ended in another state."}, "notes": ["r²SCAN puts the magnetic metals Cr, Fe and Co too low in energy beside many of their compounds, so one that has been made can seem unstable, most of all where that element is among its competing phases."], "values": {"magnetic_order": "none", "kind_of_order_is_decided_in_this_method": true, "net_moment_μB_per_formula_unit": 0.0}, "structure": {"cell": {"a": 5.526, "b": 8.701, "c": 5.255, "beta": 99.78}, "sites": [["Ti", "4i", 0.2456, 0, 0.4127], ["Ti", "8j", 0.1315, 0.2123, 0.756], ["Fe", "2a", 0, 0, 0], ["Pd", "2b", 0, 0.5, 0]], "relaxed_in": "r²SCAN", "starting_structure": "a calculated one from the Alexandria database"}, "ground_state": {"method": "r²SCAN", "program": "dft", "energy_above_hull_meV_per_atom": 107}, "notes_on_the_results": {"notes": ["No lower state came from starting with parallel or opposed spins. The first, coarse run had moments, which died in the relaxation."]}}